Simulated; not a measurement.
{"formula": "CaPt2SnSi", "space_group": "P4/nmm", "property": "electric field gradients and quadrupole couplings", "method": {"name": "r²SCAN", "program": "dft", "known_error": "These runs use's own PAW data, which differ from the ground state's."}, "notes": ["The gradients are for atoms at rest. Vzz is the tensor's principal value of largest size. A coupling is the size of eQVzz/h, for the isotope's tabulated quadrupole moment Q (Stone, IAEA, INDC(NDS)-0833, 2021). A site's number counts its element's sites in the structure's order.", "Spin–orbit coupling is left out, which can move the gradients at and beside Pt and Sn. In our tests it moved some heavy elements' by next to nothing, and Bi's in Bi₂Se₃ by over half."], "caution": "Some of these results are doubtful; see the notes after them.", "structure": {"origin_choice": 2, "cell": {"a": 4.329, "c": 10.432}, "sites": [["Ca", "2c", 0.25, 0.25, 0.2336], ["Pt", "2a", 0.75, 0.25, 0], ["Pt", "2c", 0.25, 0.25, 0.6626], ["Sn", "2b", 0.75, 0.25, 0.5], ["Si", "2c", 0.25, 0.25, 0.8862]], "relaxed_in": "r²SCAN", "starting_structure": "a calculated one from the Open Quantum Materials Database"}, "values": {"sites": {"Ca": {"Vzz_1e21_V_per_m2": 1.36, "asymmetry": 0.0, "isotope": "43Ca", "quadrupole_coupling_size_MHz": 1.35, "highest_NQR_line_MHz": 0.288}, "Pt1": {"Vzz_1e21_V_per_m2": 14.4, "asymmetry": 0.0, "Vzz_axis": "along c"}, "Pt2": {"Vzz_1e21_V_per_m2": -13.1, "asymmetry": 0.0, "Vzz_axis": "along c (towards a neighbouring Si)"}, "Sn": {"Vzz_1e21_V_per_m2": -11.9, "asymmetry": 0.0}, "Si": {"Vzz_1e21_V_per_m2": -2.25, "asymmetry": 0.0}}}, "ground_state": {"method": "r²SCAN", "program": "dft", "energy_above_hull_meV_per_atom": 0, "magnetic_order": "none"}, "notes_on_the_results": {"notes": ["By Löwdin's projections in the DFT code, Pt1's d orbitals hold 9.03 electrons, and dxy + dx²−y² − (dxz + dyz)/2 − dz² is −0.09, with z along the axis of Vzz; Pt2's d orbitals hold 9.09 electrons, and dxy + dx²−y² − (dxz + dyz)/2 − dz² is +0.05, with z along the axis of Vzz. These counts move charge from anions to cations, so they compare only between sites with like neighbours, and to about 0.03 electron. A positive imbalance makes Vzz more positive, but uneven p orbitals, which aren't counted, often outweigh it.", "The gradient at Pt1 and Pt2 is what is left of large parts that cancel.", "At Ca, Sn and Si, a coarser mesh of k-points may change the gradient by up to a quarter, or by 0.04 × 10²¹ V/m² where it is small.", "We haven't compared a gradient at Pt1 and Pt2 with measurement, so the known error doesn't cover it."]}, "run_times": {"this_property": ["r²SCAN single point with electric field gradients (10 atoms, 2,000 k-points): 2.0 min on 4 vCPUs (Intel Xeon).", "r²SCAN single point with electric field gradients on a coarser k-mesh as a check (10 atoms, 968 k-points): 58 s on 4 vCPUs (Intel Xeon).", "r²SCAN single point (10 atoms, 432 k-points): 22 s on 4 vCPUs (AMD EPYC).", "Together these used 13 vCPU-minutes."]}}